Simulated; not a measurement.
{"formula": "Ag2CuBr2Cl", "space_group": "Cmc2_1", "property": "Bader charges", "method": {"name": "r²SCAN+rVV10, with Bader's analysis of the density", "program": "our DFT code", "known_error": "In our tests on over 100 crystals, our DFT code's and VASP's mean charges of an element differed by 0.01 e in the median, and by about 0.3 e at most, in perchlorates, where our DFT code's match a calculation with all the electrons."}, "notes": ["A Bader charge is not an oxidation state: in a salt it's usually smaller, and in an alloy it also counts how the atoms share the space.", "Our own script averages the atoms' charges, and gives any maximum of the density on a bond between two like atoms of a non-metal or metalloid to those atoms.", "The remaining notes are on the crystal's structure and ground state.", "r²SCAN binds monovalent Cu in halides too weakly against divalent Cu and the metal, by 0.3 to 0.5 eV for each Cu atom in our tests against measurement. So it makes the real CuCl, CuBr and CuI unstable, and halides with less Cu too stable.", "r²SCAN+rVV10 puts Cu's and Ag's filled d levels too high, so such a compound's gap is typically 1 to 2 eV too narrow, and can close."], "caution": "The crystal's structure or ground state is in some doubt; see the notes after the results.", "structure": {"cell": {"a": 14.43, "b": 6.642, "c": 5.668}, "sites": [["Ag", "8b", 0.1637, 0.086, 0], ["Cu", "4a", 0, 0.4369, 0.4489], ["Br", "8b", 0.1561, 0.3067, 0.589], ["Cl", "4a", 0, 0.2461, 0.1049]], "relaxed_in": "r²SCAN+rVV10", "starting_structure": "a calculated one from the Alexandria database"}, "values": {"mean_charges_e": {"Ag": 0.49, "Cu": 0.6, "Br": -0.49, "Cl": -0.6}, "mean_basin_volumes_Å3": {"Ag": 20.5, "Cu": 13.7, "Br": 28.4, "Cl": 24.4}}, "ground_state": {"method": "r²SCAN+rVV10", "program": "our DFT code", "energy_above_hull_meV_per_atom": 57, "magnetic_order": "none"}, "notes_on_the_results": {"notes": ["The remaining notes are on the crystal's structure and ground state.", "The crystal's relaxation moved far from the starting structure."]}, "run_times": {"this_property": ["Our DFT code, r²SCAN+rVV10 single point with Bader charges (12 atoms, 160 k-points): 42 s on 4 vCPUs (Intel Xeon)."]}}